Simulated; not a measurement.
{"formula": "CaRh2Cu4", "space_group": "I4/mmm", "property": "orbital make-up of the electronic states", "method": {"name": "r²SCAN, with Löwdin's projections of the states", "program": "our DFT code", "known_error": "In our tests on 61 crystals, our DFT code and VASP agreed within 0.05 eV on a centre and 1 point on a share nine times in ten, but another choice of orbitals often changes a share by 10 to 60% of itself, and typically moves a centre by 0.1 eV, or by 0.3 for an early metal's d and 0.7 for a metal's p."}, "notes": ["Our DFT code projects the states on free atoms' orbitals, made orthogonal by Löwdin's method, and our own script averages over energy, so counts and shares are approximate.", "A shell's centre is the mean energy of the middle 80% of its filled states, over all its element's atoms, and its marks are the means around their 10% and 90% points. Its count includes its share of the bonds, so a formally empty shell has one too.", "Energies are from the Fermi level, and states are counted down to −12 eV. A shell may have gaps between its marks, so its centre is a mean and needn't be a level. Weight in a distant band can pull a mark far out, and the centre too.", "Densities of states are of both spins, and are converged to about 5%, except beside narrow peaks and in dips. Those at the Fermi level are averaged over about 0.1 eV, so beside a steep edge they take in its tail.", "The rest of the states lies in shells that aren't named, such as most elements' outer s, or in no orbital, as between the atoms. Most metals' empty p shells aren't projected on, so their neighbours' counts and shares take in part of that weight.", "The empty d shell of Ca is projected on for the shares, and not for the counts.", "The d shell of Ca is wide enough to take in part of the neighbours' states, so its weight at the Fermi level can be too high.", "The remaining notes are on the crystal's structure and ground state.", "r²SCAN can give a metal moments that are too large, or that the real one lacks, and can choose the wrong order."], "caution": "The crystal's structure or ground state is in some doubt; see the notes after the results.", "structure": {"cell": {"a": 6.349, "c": 5.06}, "sites": [["Ca", "2a", 0, 0, 0], ["Rh", "4d", 0, 0.5, 0.25], ["Cu", "8h", 0.3057, 0.3057, 0]], "relaxed_in": "r²SCAN", "starting_structure": "a calculated one from the Alexandria database"}, "values": {"filled_shells": {"Rh 4d": {"electrons_per_atom": 8.5, "centre_eV": -2.63, "lower_mark_eV": -4.8, "upper_mark_eV": -0.6}, "Cu 3d": {"electrons_per_atom": 9.8, "centre_eV": -2.87, "lower_mark_eV": -4.1, "upper_mark_eV": -1.6}}, "states_at_the_fermi_level_per_eV_per_atom": 0.52, "mean_states_per_eV_per_atom_in_ranges_from_the_fermi_level": {"−1.5 to 0 eV": 0.88, "−0.3 to 0 eV": 0.52, "0 to 0.3 eV": 0.55, "0 to 1.5 eV": 0.45}, "shares_at_the_fermi_level_percent": {"Rh 4d": 50, "Cu 3d": 17, "Ca 3d": 8, "the rest": 25}, "states_at_the_fermi_level_per_eV_per_atom_of_its_element": {"Ca 3d": 0.3, "Rh 4d": 0.91, "Cu 3d": 0.15}}, "ground_state": {"method": "r²SCAN", "program": "our DFT code", "energy_above_hull_meV_per_atom": 80, "magnetic_order": "ferromagnetic"}, "notes_on_the_results": {"notes": ["Within 1.5 eV of the Fermi level the density of states, per eV and atom and averaged over about 0.1 eV, is highest (1.32) at the lower end of that range. Within 1.5 eV of the Fermi level it is lowest (0.34) at +0.80 eV.", "The remaining notes are on the crystal's structure and ground state.", "The ground state leaves out spin–orbit coupling, which is strong on Rh, and can change or remove the moments, and with them the order and any gap."]}, "run_times": {"this_property": ["Our DFT code, r²SCAN single point with density of states, 2 runs (7 atoms, 9×9×9 k-mesh, 17×17×17 k-mesh for the density of states, spin-polarised): 24 to 27 s each on 16 vCPUs (AMD EPYC).", "Of these, the runs added for the analysis of the shells (methods run: r²SCAN) used 6.4 vCPU-minutes.", "Of these, the runs added for the analysis of the Fermi level (methods run: r²SCAN) used 7.2 vCPU-minutes.", "A calculation may also rest on runs that weren't added for it."]}}